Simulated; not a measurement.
{"formula": "GaAl7N8", "space_group": "Cm", "property": "self-trapping of a carrier as a small polaron", "of": {"carrier": "hole"}, "method": {"name": "r²SCAN supercell at one k-point, searched from several distortions in PBEsol, with the carrier's self-interaction avoided by taking its energy from an orbital of the distorted, neutral cell and its forces from a run with a twentieth of it, and corrected for the cell's size", "program": "VASP 6.6.1, with our DFT code for the permittivities, and pydefect 0.10.1 for the correction", "known_error": "In 34 cases in oxides and halides, of which only three were free holes, it agreed with measurement on whether a carrier traps itself."}, "notes": ["The supercell has 64 atoms, and its images lie 9.6 Å apart. In that cell, at one mean-value k-point, away from Γ, VASP relaxed three starting distortions with PBEsol, in which none bound the hole, and then the likeliest of them with r²SCAN. In r²SCAN, at that k-point, the undistorted cell's highest filled orbital is 90% on N and 6% on Ga, counting only what lies within spheres about the atoms.", "Only a few of the crystal's bonds and sites were distorted, so a trap elsewhere isn't ruled out.", "The remaining notes are on the crystal's structure and ground state.", "The gap in r²SCAN is typically 20 to 30% too narrow, by our tests."], "caution": "Some of these results are doubtful; see the notes after them.", "structure": {"cell": {"a": 10.018, "b": 6.231, "c": 7.364, "beta": 132.88}, "sites": [["Ga", "2a", 0, 0, 0], ["Al", "2a", 0.0854, 0, 0.6667], ["Al", "2a", 0.5012, 0, 0.0005], ["Al", "2a", 0.5827, 0, 0.666], ["Al", "4b", 0.2511, 0.2502, 0.5007], ["Al", "4b", 0.3348, 0.2494, 0.1681], ["N", "2a", 0.3109, 0, 0.0007], ["N", "2a", 0.3929, 0, 0.6667], ["N", "2a", 0.8053, 0, 1], ["N", "2a", 0.8928, 0, 0.6602], ["N", "4b", 0.0613, 0.2506, 0.5007], ["N", "4b", 0.1471, 0.2547, 0.1709]], "relaxed_in": "r²SCAN", "starting_structure": "an ordered model of a disordered alloy, made by putting other elements into a structure from the Materials Project or the Crystallography Open Database and relaxing it with the learned potential PET-OMat"}, "values": {"trapping_energy_eV": 0.0}, "ground_state": {"method": "r²SCAN", "program": "our DFT code", "energy_above_hull_meV_per_atom": 3, "magnetic_order": "none"}, "notes_on_the_results": {"notes": ["No self-trapped hole was found. Held on a single N (one with 3 Al and 1 Ga neighbours), it costs 0.07 eV more than a free hole at the valence-band top, and is on the verge of spreading out. So the trapping energy is given as 0, though that cost is within this method's error. A large polaron, wider than the cell, isn't ruled out.", "A starting distortion around a single atom was calculated for N, and for no other element. A lower state may have been missed, since the starting structures covered three of the six sites of N."]}, "run_times": {"this_property": ["Our DFT code, r²SCAN single point (16 atoms, 63 k-points): 11 s on 4 vCPUs (Intel Xeon Platinum 8259CL).", "Our DFT code, r²SCAN DFPT Γ-point phonons, permittivity and Born charges with their ground state (16 atoms, 63 k-points, 63-point k-mesh for the density and further k-points of its own for the field's response): 81 s on 4 vCPUs (Intel Xeon 6975P-C).", "pydefect, finite-size charge corrections, 4 runs: 2 s each on 4 vCPUs (AMD EPYC), summing to 8 s."]}}